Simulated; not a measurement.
{"material": "amorphous In₅₆Al₃₉Si₅ oxide", "family": "amorphous oxide semiconductors", "design": {"base": "In", "second": "Al", "second_percent": 39, "third": "Si", "third_percent": 5, "fourth": null, "fourth_percent": 0}, "nominal_atomic_percent": {"Al": 15.45, "In": 22.18, "O": 60.4, "Si": 1.98}, "method": "One cell of this glass, which learned potentials quenched from the melt and DFT then relaxed. One cell's values scatter about the glass's. Springs kept the hot anions from pairing. So fast a quench leaves more disorder than a real glass has, and the composition may really crystallise or unmix. VASP then calculated the cells in r²SCAN+rVV10 at one k-point, without spin. A cell counts as relaxed if no force is over 0.15 eV/Å. A learned potential proposes how the ions follow a strain or a field, and directions in which it slides are pinned. That can leave one cell's modulus a fifth too high. The moduli are Voigt's averages, an upper bound. Neighbours are counted within 1.32 times the cation's usual distance to its three nearest anions, and their means are over the cations. The mean bond length averages each kind of bond's median. The formation energy is from the elements' crystals and molecules, whose runs had their own cutoff and k-meshes, with no correction. The electrons' responses are plain r²SCAN's. The spectrum is of independent electrons on a finer mesh, with the empty bands raised by HSE06's shift. Tauc's line is fitted where α is 30,000 to 200,000 per cm, and no gap is given where it ends well below the cells' lowest transitions. The index is at 633 nm, from ε∞ in a finite field, with that spectrum's dispersion.", "check_against_measurements": {"summary": "Against measurements on dense films and bulk glasses of oxides and oxynitrides, this method's mean error, and its root-mean-square error in a change, were: density 1% low and 5% (45 cases); Young's modulus 18% low and 21% (29 cases); index 1% high and 3% (34 cases); dielectric constant κ 3% low and 37% (76 cases); Tauc gap 13% low and 23% (31 cases, and 1 with no value). Over amorphous materials of all sorts, they were 1% high and 2% for 50 bond lengths, and 1% high and 13% for 53 coordination numbers. No formation energy or thermal conductivity was compared.", "properties": {"density": {"bar": "met", "least_change_taken_as_resolved": "12%"}, "Young's modulus": {"bar": "missed, with an error in a change of 21% (23% among films), against a bar of 11% and 64% for predicting no change", "least_change_taken_as_resolved": "26%"}, "refractive index": {"bar": "missed, with an error in a change of 4.1% among films, against a bar of 3.5% and 19% for predicting no change", "least_change_taken_as_resolved": "7%"}, "dielectric constant κ": {"bar": "missed, with an error in a change of 37% (45% among films), against a bar of 15% and 90% for predicting no change", "least_change_taken_as_resolved": "57%"}, "mean bond length": {"bar": "missed, with an error in a change of 2.7% among films, against a bar of 2% and 22% for predicting no change", "least_change_taken_as_resolved": "4%"}, "mean coordination number": {"bar": "missed, with an error in a change of 13% (15% among films), against a bar of 10% and 69% for predicting no change", "least_change_taken_as_resolved": "17%"}}}, "atoms_in_the_cell": {"Al": 15, "In": 23, "O": 61, "Si": 2}, "density_g_per_cm3": 5.274, "youngs_modulus_gpa": 106.049, "mean_coordination": 5.075, "mean_bond_length_angstrom": 2.016, "formation_energy_ev_per_atom": -2.371, "static_dielectric_constant": 11.496, "refractive_index": 1.891, "bulk_modulus_gpa": 105.1, "shear_modulus_gpa": 39.813, "electronic_dielectric_constant": 3.451, "hse06_gap_between_levels_at_gamma_ev": 2.73, "failures": [], "structure_from_the_learned_potential": {"cubic_cell_side_angstrom": 10.883, "positions_angstrom": {"Al": [[10.53, 3.246, 4.115], [5.409, 2.131, 2.522], [3.389, 5.621, 9.896], [10.288, 7.113, 6.556], [5.749, 7.555, 0.179], [8.137, 2.467, 9.106], [3.067, 2.79, 0.372], [4.171, 9.474, 9.054], [6.359, 4.705, 4.412], [3.845, 10.058, 2.949], [7.32, 6.825, 5.946], [1.117, 0.541, 4.354], [2.793, 8.172, 0.622], [6.532, 9.712, 4.695], [10.107, 4.034, 7.225]], "In": [[7.98, 2.076, 6.001], [4.162, 0.756, 5.49], [0.61, 1.835, 9.575], [9.319, 6.278, 3.375], [8.82, 0.747, 2.962], [1.229, 5.36, 1.584], [9.078, 3.492, 0.924], [6.082, 4.736, 1.075], [6.236, 0.019, 7.95], [2.843, 3.597, 3.8], [2.226, 9.235, 6.545], [7.697, 8.096, 8.472], [5.783, 0.597, 0.306], [9.03, 10.61, 10.009], [0.144, 9.128, 1.989], [6.802, 5.163, 8.895], [0.647, 8.797, 9.278], [4.265, 7.189, 3.437], [4.246, 6.287, 6.7], [1.391, 6.064, 4.959], [9.241, 6.641, 0.35], [2.503, 3.923, 7.714], [9.974, 10.737, 6.904]], "O": [[4.979, 9.206, 4.013], [5.797, 8.926, 8.552], [6.314, 0.351, 5.68], [2.287, 3.562, 1.768], [8.694, 6.87, 7.128], [7.445, 9.981, 3.19], [5.109, 5.81, 10.293], [0.621, 3.121, 7.95], [4.661, 0.404, 2.054], [9.574, 8.333, 9.938], [6.626, 9.194, 0.671], [2.575, 8.869, 8.603], [9.618, 2.627, 2.754], [0.955, 10.841, 6.009], [1.346, 9.117, 0.322], [6.521, 2.193, 7.828], [7.049, 1.564, 1.954], [3.977, 2.357, 6.857], [8.289, 10.005, 7.984], [3.043, 8.621, 2.302], [4.348, 2.199, 3.979], [8.401, 7.782, 2.103], [7.277, 8.469, 5.545], [2.887, 7.525, 5.536], [9.085, 1.651, 7.727], [1.137, 2.314, 4.326], [10.523, 7.311, 4.812], [2.458, 6.485, 0.244], [8.605, 4.102, 8.227], [8.203, 5.219, 1.719], [5.304, 6.041, 4.875], [7.829, 5.639, 4.707], [0.154, 5.532, 6.805], [6.303, 3.435, 5.681], [5.048, 4.398, 7.865], [9.063, 10.159, 1.234], [2.909, 5.991, 8.244], [2.915, 3.92, 9.881], [7.329, 6.876, 10.191], [4.674, 0.233, 9.49], [10.832, 7.095, 1.908], [4.258, 8.484, 10.615], [5.955, 3.885, 2.954], [6.262, 6.552, 7.354], [10.509, 4.925, 0.243], [9.088, 0.637, 5.053], [2.128, 1.43, 10.765], [5.507, 6.755, 1.771], [7.29, 3.688, 10.396], [2.744, 10.782, 4.118], [4.034, 10.227, 6.964], [0.17, 8.539, 7.229], [9.606, 3.437, 5.602], [2.777, 4.601, 5.725], [7.334, 0.87, 9.805], [2.67, 5.77, 3.252], [10.851, 10.789, 8.986], [9.548, 2.055, 10.356], [4.793, 2.734, 0.885], [0.116, 4.854, 3.564], [0.028, 10.736, 3.16]], "Si": [[7.773, 9.207, 1.805], [5.404, 3.088, 7.044]]}}, "structure_relaxed_by_dft": {"cubic_cell_side_angstrom": 10.869, "positions_angstrom": {"Al": [[10.526, 3.25, 4.114], [5.395, 2.128, 2.516], [3.379, 5.606, 9.885], [10.269, 7.115, 6.529], [5.739, 7.557, 0.164], [8.121, 2.457, 9.098], [3.062, 2.771, 0.372], [4.159, 9.464, 9.029], [6.34, 4.702, 4.404], [3.82, 10.054, 2.942], [7.285, 6.804, 5.925], [1.114, 0.554, 4.36], [2.78, 8.164, 0.622], [6.523, 9.705, 4.682], [10.095, 4.048, 7.216]], "In": [[7.981, 2.084, 5.996], [4.171, 0.743, 5.489], [0.608, 1.822, 9.559], [9.308, 6.264, 3.369], [8.815, 0.748, 2.964], [1.233, 5.345, 1.578], [9.074, 3.477, 0.92], [6.082, 4.739, 1.068], [6.242, 0.011, 7.941], [2.861, 3.595, 3.797], [2.219, 9.235, 6.529], [7.692, 8.07, 8.459], [5.756, 0.593, 0.295], [9.019, 10.588, 9.996], [0.165, 9.108, 2.003], [6.785, 5.147, 8.881], [0.643, 8.765, 9.261], [4.267, 7.192, 3.439], [4.232, 6.306, 6.707], [1.403, 6.064, 4.943], [9.228, 6.622, 0.342], [2.499, 3.909, 7.696], [9.962, 10.708, 6.901]], "O": [[4.966, 9.21, 3.999], [5.796, 8.9, 8.573], [6.316, 0.355, 5.665], [2.299, 3.552, 1.77], [8.675, 6.857, 7.097], [7.437, 9.969, 3.183], [5.096, 5.809, 10.277], [0.61, 3.129, 7.948], [4.642, 0.406, 2.043], [9.554, 8.306, 9.914], [6.624, 9.187, 0.655], [2.57, 8.842, 8.578], [9.614, 2.629, 2.756], [0.964, 10.858, 6.023], [1.331, 9.1, 0.316], [6.51, 2.193, 7.825], [7.043, 1.572, 1.978], [3.963, 2.342, 6.854], [8.273, 9.981, 7.968], [3.009, 8.615, 2.306], [4.348, 2.18, 3.98], [8.385, 7.762, 2.102], [7.257, 8.447, 5.52], [2.889, 7.529, 5.52], [9.063, 1.632, 7.726], [1.147, 2.323, 4.327], [10.516, 7.322, 4.787], [2.455, 6.475, 0.245], [8.584, 4.093, 8.202], [8.195, 5.2, 1.722], [5.329, 6.067, 4.894], [7.824, 5.616, 4.7], [0.157, 5.539, 6.787], [6.29, 3.439, 5.676], [5.03, 4.394, 7.858], [9.062, 10.136, 1.234], [2.896, 5.982, 8.237], [2.911, 3.902, 9.866], [7.316, 6.856, 10.188], [4.657, 0.242, 9.462], [10.821, 7.074, 1.899], [4.244, 8.487, 10.607], [5.893, 3.901, 2.95], [6.249, 6.545, 7.355], [10.505, 4.909, 0.215], [9.087, 0.634, 5.054], [2.108, 1.408, 10.777], [5.503, 6.761, 1.768], [7.281, 3.677, 10.378], [2.732, 10.762, 4.129], [4.048, 10.194, 6.966], [0.157, 8.541, 7.205], [9.602, 3.438, 5.6], [2.792, 4.605, 5.718], [7.321, 0.862, 9.8], [2.686, 5.772, 3.241], [10.845, 10.762, 8.973], [9.533, 2.041, 10.341], [4.79, 2.726, 0.871], [0.127, 4.854, 3.561], [0.033, 10.725, 3.162]], "Si": [[7.768, 9.192, 1.799], [5.39, 3.08, 7.039]]}}, "run_times": ["melt and quench on the learned potential PET-MAD-S 1.6 (with VASP's single points, to correct its pressure), 6 runs (101 atoms): 2,996 to 5,696 s each on 16 vCPUs (AMD EPYC, Intel Xeon).", "r²SCAN+rVV10 relaxation in VASP, 6 runs (101 atoms): 346 to 3,257 s each on 16 vCPUs (AMD EPYC, Intel Xeon).", "r²SCAN response to a field in VASP, 4 runs (101 atoms): 1,723 to 1,919 s each on 16 vCPUs (AMD EPYC).", "r²SCAN+rVV10 force constants in VASP, 4 runs (101 atoms): 924 to 1,236 s each on 16 vCPUs (AMD EPYC).", "r²SCAN+rVV10 elastic constants in VASP, 6 runs (101 atoms): 820 to 1,709 s each on 16 vCPUs (AMD EPYC, Intel Xeon).", "HSE06 levels in VASP, 4 runs (101 atoms): 230 to 309 s each on 16 vCPUs (AMD EPYC).", "r²SCAN optical spectrum in VASP, 4 runs (101 atoms): 1,351 to 1,667 s each on 16 vCPUs (AMD EPYC)."]}